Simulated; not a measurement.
{"formula": "AuF", "space_group": "P2_1/m", "property": "relaxed structure and formation energy", "method": {"name": "r²SCAN+rVV10", "program": "dft", "known_error": "On crystals of molecules or chains in our tests, it missed measured formation enthalpies by 0.07 eV per atom and volumes by 3% on average; but in 131 F-rich crystals, r²SCAN+rVV10, mostly without a U, made every volume smaller than the measured one, by 6% on average. Its competing phases and elements may have used one too. Put on one zero, their energies agreed within 0.13 meV per atom in nine of ten, but about one magnetic run in fifty ended in another state."}, "notes": ["The values with spin–orbit coupling rest on a further run, with no atom moved. All the others leave it out.", "The hull is built from a list of measured and predicted phases of these elements, in the same method. Most of those were relaxed by a learned potential and then loosely by DFT, which in a few left the potential's cell as it was.", "In our tests the cohesive energies of 22 transition metals missed by 0.4 eV per atom on average, and a compound carries its elements' errors in proportion.", "The formation energy is relative to fcc Au and F₂ molecules."], "caution": "Some of these results are doubtful; see the notes after them.", "structure": {"cell": {"a": 3.151, "b": 3.327, "c": 5.586, "beta": 93.24}, "sites": [["Au", "2e", 0.1073, 0.25, 0.3462], ["F", "2e", 0.7275, 0.25, 0.8706]], "relaxed_in": "r²SCAN+rVV10", "before_relaxation": {"source": "a calculated one from the Open Quantum Materials Database", "space_group": "P2_1/m", "cell": {"a": 2.942, "b": 3.406, "c": 5.571, "beta": 94.66}, "sites": [["Au", "2e", 0.1152, 0.25, 0.3433], ["F", "2e", 0.7119, 0.25, 0.8749]]}}, "values": {"formation_energy_eV_per_atom": -0.746, "energy_above_hull_meV_per_atom": 36, "cohesive_energy_eV_per_atom": 3.1, "band_gap_eV": 0.0, "states_at_fermi_level_per_eV_per_atom": 0.06, "unenhanced_sommerfeld_coefficient_mJ_per_K2_per_mol_of_atoms": 0.13, "density_g_per_cm3": 12.27, "volume_Å3_per_atom": 14.62, "magnetic_order": "none", "formation_energy_with_spin_orbit_eV_per_atom": -0.749, "band_gap_with_spin_orbit_eV": 0.0, "states_at_fermi_level_with_spin_orbit_per_eV_per_atom": 0.06, "dimensions_of_bonding": 1, "is_polar": false, "nearest_neighbours_Å": {"Au–F": 2.14}, "neighbours": {"Au": "2 F at 2.14 Å (102° apart) and 2 Au at 2.51 Å [1 more F at 2.85 Å]", "F": "2 Au at 2.14 Å (102° apart)"}, "lowest_mixture_of_other_formulas": [{"formula": "Au3F8", "space_group": "P2_1/c", "share_of_atoms": 0.688, "formation_energy_eV_per_atom": -1.137, "structure_is_from": "the Materials Project"}, {"formula": "Au", "share_of_atoms": 0.312}], "energy_above_that_mixture_meV_per_atom": 36}, "notes_on_the_results": {"notes": ["DFT reaches this structure both by itself and after a learned potential has taken the relaxation's first steps. No distortion of lower symmetry was looked for, except any that an order of spins or orbitals brings, so the crystal may be unstable against one.", "The states at the Fermi level are averaged over about 0.1 eV. Its bands overlap so little that this average may be what gives it most of them, so they and the Sommerfeld coefficient are only rough.", "The strongest bonds, judged by their lengths, form chains, and the shortest contact between those is F–F at 2.67 Å.", "Another structure of this formula, one from OQMD in space group Pnma, is level with the crystal, and has nearly the same volume.", "No lower state came from starting with parallel or opposed spins.", "It has no gap, as the valence and conduction bands overlap, by at least 0.16 eV.", "With spin–orbit coupling it has no gap, as the valence and conduction bands overlap by at least 0.11 eV. Without it there is none, as they overlap by at least 0.16 eV. The two overlaps come from different k-points, so a change in them needn't all be the coupling's.", "Its bands, in r²SCAN+rVV10, touch or overlap only slightly, and that functional can close a real gap."]}, "run_times": {"relaxation_and_ground_state": ["The learned potential PET-MAD, first guess at the structure, which DFT may not use (4 atoms): 15 s on 4 vCPUs (AMD EPYC).", "r²SCAN+rVV10 single point, 14 runs: from 6 s (4 atoms, 324 k-points, light settings) to 12 s (4 atoms, 324 k-points, spin-polarised, light settings) on 4 vCPUs (AMD EPYC), summing to 2.2 min.", "r²SCAN+rVV10 relaxation, 3 runs (4 atoms): from 11 s (640 k-points, 11 steps) to 42 s (3,600 k-points, 9 steps) on 16 vCPUs (AMD EPYC), summing to 64 s.", "r²SCAN+rVV10 relaxation, 2 runs (4 atoms): 11 s (256 k-points, 6 steps) and 13 s (252 k-points, 8 steps) on 4 vCPUs (AMD EPYC).", "r²SCAN+rVV10 single point with band energies, 3 runs (4 atoms, 720 k-points): from 10 s (bands at 967 k-points) to 11 s (bands at 1,680 k-points) on 16 vCPUs (AMD EPYC), summing to 31 s.", "r²SCAN+rVV10 single point with band energies (4 atoms, 720 k-points, bands at 30 k-points): 10 s on 4 vCPUs (AMD EPYC).", "r²SCAN+rVV10 single point with density of states (4 atoms, 2,592 k-points): 15 s on 16 vCPUs (AMD EPYC).", "r²SCAN+rVV10+SOC single point with density of states (4 atoms, 2,592 k-points): 27 s on 16 vCPUs (AMD EPYC).", "r²SCAN+rVV10+SOC single point with band energies (4 atoms, 2,592 k-points, bands at 14 k-points): 16 s on 16 vCPUs (AMD EPYC).", "Together these used 53 vCPU-minutes."]}}